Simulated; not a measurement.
{"formula": "NaGd(SO4)2·H2O", "space_group": "P3_221", "property": "magnetic ground state among collinear orders", "method": {"name": "r²SCAN", "program": "dft", "known_error": "On compounds whose moments are Gd's in our tests, it told rightly whether a magnet has a net moment or is an antiferromagnet in 74 of 88, and gave a net moment to 14 of the 68 antiferromagnets. Its competing phases and elements may have used one too. Put on one zero, their energies agreed within 0.13 meV per atom in nine of ten, but about one magnetic run in fifty ended in another state."}, "notes": ["The moments are spins alone, and a site's is that within a sphere whose radius is about 0.4 of its atom's shortest bond.", "The gap in r²SCAN is typically 20 to 30% too narrow, by our tests."], "caution": "Some of these results are doubtful; see the notes after them.", "values": {"magnetic_order": "ferromagnetic", "kind_of_order_is_decided_in_this_method": false, "net_moment_μB_per_formula_unit": 7.0, "magnetisation_T": 0.47, "site_moments_μB": {"Gd": 6.9}}, "structure": {"cell": {"a": 6.894, "c": 12.746}, "sites": [["Na", "3a", 0.4731, 0, "2/3"], ["Gd", "3b", 0.4364, 0, "1/6"], ["H", "6c", 0.0464, 0.9511, 0.459], ["S", "6c", 0.0135, 0.4563, 0.5915], ["O", "3b", 0.0852, 0, "1/6"], ["O", "6c", 0.1253, 0.6203, 0.1506], ["O", "6c", 0.1274, 0.3865, 0.0073], ["O", "6c", 0.1332, 0.6467, 0.6646], ["O", "6c", 0.1703, 0.4125, 0.5309]], "relaxed_in": "r²SCAN", "starting_structure": "a measured one from the Crystallography Open Database"}, "ground_state": {"method": "r²SCAN", "program": "dft", "energy_above_hull_meV_per_atom": 0}, "notes_on_the_results": {"notes": ["The lowest orders that were compared lie within 1 meV per magnetic atom of each other, so in this method the crystal would order only below about 10 K, if at all, unless other pairs of spins couple more strongly.", "The magnetic order is undecided, since the lowest states are too close to rank with confidence. One of them has opposed spins and no net moment, and the values are for another.", "This is the lowest state found from six collinear starts. With the full k-points, and relaxed only where that promised a gain, the best other state, in which the share of Gd–Gd pairs that are opposed is all at 5.52 Å and all at 6.72 Å, lies within 0.1 meV per Gd of it."]}}